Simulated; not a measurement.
{"material": "amorphous Lu₀.₈Si₀.₂O₁.₆ on 4H-SiC", "family": "amorphous insulators on GaN and silicon carbide", "design": {"channel": "4H-SiC", "host": "Lu", "guest": "Si", "share": 0.2, "nitrogen": 0}, "what": "one periodic stack of amorphous Lu₀.₈Si₀.₂O₁.₆ and 4H-SiC(0001), with two interfaces", "formula": "Lu28C120H24O68Si127", "method": "Quenched from the melt with the learned potential PET-MAD, and partly relaxed in r²SCAN with the channel's inner planes held. The barriers use this stack's line-up, HSE06 edges for the channel, and dielectric-dependent PBE0 edges for the vibrating glass. The channel is two mirrored halves, whose backs are capped with hydrogen and face each other across a gap.", "check_against_measurements": {"summary": "Barriers for holes were compared with 18 photoemission values from three groups, mostly of simple oxides on GaN. A change of insulator within one group's values was 0.63 eV off, against 1.03 eV for predicting no change, but among the metal oxides alone it was hardly better than predicting no change. Barriers for electrons failed the same check (1.6 eV off, no better than no change), and oxynitrides, the interface's own dipole and the other properties are unchecked.", "properties": {"barrier for holes": {"bar": "missed, with an error in a change of 0.63 eV, where 0.5 was allowed and predicting no change gives 1.03", "least_change_taken_as_resolved": "0.65 eV"}}, "failed": {"barrier for electrons": "an error in a change of 1.63 eV, against a bar of 0.50 and 1.60 for predicting no change"}}, "known_limit": "Against 12 measured cases on GaN and SiC, ten of this method's conduction edges were within about 0.8 eV, as often high as low. MgO's was about 3 eV too low, and that of an oxide of Al and Ti 1.5 eV too high. So a change in the barrier for electrons between insulators was no better than predicting none.", "caveats": ["By our own rule, a cell is partly crystallised if its cations' strongest Bragg peak is over half a perfect crystal's. Glassy ones have 0.15 to 0.4 of it, and some lie between.", "The hybrid's gaps of these glasses can miss those of real films by about 2 eV either way. Silica's is 9.9 eV against a measured 8.9 (Afanas'ev and Stesmans, 2000), and MgO's barriers on GaN are 2.3 eV for holes and 0.1 for electrons, against a measured 1.2 and 2.8 (Supardan and colleagues, 2019)."], "quench_ps": 13.8, "partly_crystallised": false, "strongest_bragg_peak_of_the_cations": 0.242, "barriers_ev": {"electrons": 0.752, "holes": 2.205}, "r2scan_gap_at_one_k_point_ev": 3.127, "largest_force_left_ev_angstrom": 0.267, "structure_from_learned_potential": {"lattice_angstrom": [[9.228, 5.328, 0.0], [-9.228, 5.328, 0.0], [0.0, 0.0, 43.616]], "sites_fractional": [["Si", 0.0067, 0.5041, 0.6286], ["Si", 0.1668, 0.8363, 0.6292], ["Si", 0.9987, 0.0044, 0.6288], ["Si", 0.1733, 0.3391, 0.6304], ["Si", 0.3428, 0.6772, 0.6271], ["Si", 0.3359, 0.1705, 0.6307], ["Si", 0.5118, 0.5059, 0.6284], ["Si", 0.666, 0.8351, 0.6262], ["Si", 0.4978, 0.0011, 0.6285], ["Si", 0.6731, 0.3433, 0.6295], ["Si", 0.8336, 0.6717, 0.6254], ["Si", 0.8351, 0.1708, 0.6273], ["C", 0.1715, 0.6709, 0.6143], ["C", 0.3334, 0.0034, 0.6147], ["C", 0.1687, 0.1706, 0.6154], ["C", 0.3408, 0.506, 0.6155], ["C", 0.5027, 0.8402, 0.6122], ["C", 0.5042, 0.3361, 0.6145], ["C", 0.6683, 0.6701, 0.6119], ["C", 0.834, 0.0038, 0.6132], ["C", 0.6664, 0.1717, 0.6154], ["C", 0.8389, 0.5048, 0.6139], ["C", 0.0014, 0.8385, 0.6138], ["C", 0.0052, 0.3368, 0.6143], ["Si", 0.1674, 0.6674, 0.5707], ["Si", 0.3332, 0.0007, 0.5711], ["Si", 0.1669, 0.1674, 0.5714], ["Si", 0.3346, 0.5007, 0.5711], ["Si", 0.5, 0.8345, 0.5697], ["Si", 0.5007, 0.3334, 0.571], ["Si", 0.6664, 0.6668, 0.5696], ["Si", 0.8338, 0.0007, 0.5703], ["Si", 0.6659, 0.1677, 0.571], ["Si", 0.8341, 0.5003, 0.5704], ["Si", 0.0005, 0.8346, 0.5705], ["Si", 0.0014, 0.3338, 0.5708], ["C", 0.1667, 0.5, 0.5563], ["C", 0.3333, 0.8333, 0.5563], ["C", 0.1667, 1.0, 0.5563], ["C", 0.3333, 0.3333, 0.5563], ["C", 0.5, 0.6667, 0.5563], ["C", 0.5, 0.1667, 0.5563], ["C", 0.6667, 0.5, 0.5563], ["C", 0.8333, 0.8333, 0.5563], ["C", 0.6667, 1.0, 0.5563], ["C", 0.8333, 0.3333, 0.5563], ["C", 0.0, 0.6667, 0.5563], ["C", 0.0, 0.1667, 0.5563], ["Si", 0.1667, 0.5, 0.5129], ["Si", 0.3333, 0.8333, 0.5129], ["Si", 0.1667, 1.0, 0.5129], ["Si", 0.3333, 0.3333, 0.5129], ["Si", 0.5, 0.6667, 0.5129], ["Si", 0.5, 0.1667, 0.5129], ["Si", 0.6667, 0.5, 0.5129], ["Si", 0.8333, 0.8333, 0.5129], ["Si", 0.6667, 1.0, 0.5129], ["Si", 0.8333, 0.3333, 0.5129], ["Si", 0.0, 0.6667, 0.5129], ["Si", 0.0, 0.1667, 0.5129], ["C", 0.1667, 0.6667, 0.4984], ["C", 0.3333, 0.0, 0.4984], ["C", 0.1667, 0.1667, 0.4984], ["C", 0.3333, 0.5, 0.4984], ["C", 0.5, 0.8333, 0.4984], ["C", 0.5, 0.3333, 0.4984], ["C", 0.6667, 0.6667, 0.4984], ["C", 0.8333, 0.0, 0.4984], ["C", 0.6667, 0.1667, 0.4984], ["C", 0.8333, 0.5, 0.4984], ["C", 0.0, 0.8333, 0.4984], ["C", 0.0, 0.3333, 0.4984], ["Si", 0.1667, 0.6667, 0.4551], ["Si", 0.3333, 0.0, 0.4551], ["Si", 0.1667, 0.1667, 0.4551], ["Si", 0.3333, 0.5, 0.4551], ["Si", 0.5, 0.8333, 0.4551], ["Si", 0.5, 0.3333, 0.4551], ["Si", 0.6667, 0.6667, 0.4551], ["Si", 0.8333, 0.0, 0.4551], ["Si", 0.6667, 0.1667, 0.4551], ["Si", 0.8333, 0.5, 0.4551], ["Si", 0.0, 0.8333, 0.4551], ["Si", 0.0, 0.3333, 0.4551], ["C", 1.0, 0.5, 0.4408], ["C", 0.1667, 0.8333, 0.4408], ["C", 0.0, 0.0, 0.4408], ["C", 0.1667, 0.3333, 0.4408], ["C", 0.3333, 0.6667, 0.4408], ["C", 0.3333, 0.1667, 0.4408], ["C", 0.5, 0.5, 0.4408], ["C", 0.6667, 0.8333, 0.4408], ["C", 0.5, 1.0, 0.4408], ["C", 0.6667, 0.3333, 0.4408], ["C", 0.8333, 0.6667, 0.4408], ["C", 0.8333, 0.1667, 0.4408], ["Si", 1.0, 0.5, 0.3974], ["Si", 0.1667, 0.8333, 0.3974], ["Si", 0.0, 0.0, 0.3974], ["Si", 0.1667, 0.3333, 0.3974], ["Si", 0.3333, 0.6667, 0.3974], ["Si", 0.3333, 0.1667, 0.3974], ["Si", 0.5, 0.5, 0.3974], ["Si", 0.6667, 0.8333, 0.3974], ["Si", 0.5, 1.0, 0.3974], ["Si", 0.6667, 0.3333, 0.3974], ["Si", 0.8333, 0.6667, 0.3974], ["Si", 0.8333, 0.1667, 0.3974], ["C", 0.1667, 0.6667, 0.3829], ["C", 0.3333, 0.0, 0.3829], ["C", 0.1667, 0.1667, 0.3829], ["C", 0.3333, 0.5, 0.3829], ["C", 0.5, 0.8333, 0.3829], ["C", 0.5, 0.3333, 0.3829], ["C", 0.6667, 0.6667, 0.3829], ["C", 0.8333, 0.0, 0.3829], ["C", 0.6667, 0.1667, 0.3829], ["C", 0.8333, 0.5, 0.3829], ["C", 0.0, 0.8333, 0.3829], ["C", 0.0, 0.3333, 0.3829], ["H", 0.1667, 0.6667, 0.3584], ["H", 0.3333, 0.0, 0.3584], ["H", 0.1667, 0.1667, 0.3584], ["H", 0.3333, 0.5, 0.3584], ["H", 0.5, 0.8333, 0.3584], ["H", 0.5, 0.3333, 0.3584], ["H", 0.6667, 0.6667, 0.3584], ["H", 0.8333, 0.0, 0.3584], ["H", 0.6667, 0.1667, 0.3584], ["H", 0.8333, 0.5, 0.3584], ["H", 0.0, 0.8333, 0.3584], ["H", 0.0, 0.3333, 0.3584], ["Si", 0.9992, 0.4991, 0.9984], ["Si", 0.1624, 0.8329, 0.9981], ["Si", 0.996, 0.0015, 0.0001], ["Si", 0.165, 0.3321, 0.0011], ["Si", 0.333, 0.669, 0.0024], ["Si", 0.3293, 0.1653, 0.9979], ["Si", 0.5037, 0.5005, 0.002], ["Si", 0.6661, 0.8341, 0.0021], ["Si", 0.497, 0.0, 0.0036], ["Si", 0.6632, 0.3335, 0.999], ["Si", 0.8336, 0.6684, 0.9999], ["Si", 0.8268, 0.1659, 0.9985], ["C", 0.165, 0.667, 0.0136], ["C", 0.3294, 1.0, 0.0138], ["C", 0.1662, 0.1666, 0.0142], ["C", 0.3337, 0.5012, 0.0144], ["C", 0.4988, 0.8337, 0.0164], ["C", 0.4964, 0.3302, 0.0143], ["C", 0.6679, 0.6686, 0.0153], ["C", 0.8299, 0.0023, 0.0145], ["C", 0.6642, 0.1682, 0.0145], ["C", 0.8321, 0.4997, 0.0133], ["C", 0.9986, 0.8345, 0.0144], ["C", 0.9965, 0.3311, 0.0138], ["Si", 0.1658, 0.6667, 0.0574], ["Si", 0.3319, 0.0003, 0.0576], ["Si", 0.167, 0.1664, 0.0576], ["Si", 0.3332, 0.5001, 0.0581], ["Si", 0.4998, 0.8333, 0.059], ["Si", 0.4991, 0.332, 0.0576], ["Si", 0.6676, 0.6673, 0.0583], ["Si", 0.833, 0.0009, 0.0578], ["Si", 0.6669, 0.1676, 0.0579], ["Si", 0.8333, 0.4999, 0.0571], ["Si", 0.9998, 0.8334, 0.0574], ["Si", 0.9988, 0.3326, 0.0573], ["C", 0.1667, 0.5, 0.072], ["C", 0.3333, 0.8333, 0.072], ["C", 0.1667, 1.0, 0.072], ["C", 0.3333, 0.3333, 0.072], ["C", 0.5, 0.6667, 0.072], ["C", 0.5, 0.1667, 0.072], ["C", 0.6667, 0.5, 0.072], ["C", 0.8333, 0.8333, 0.072], ["C", 0.6667, 1.0, 0.072], ["C", 0.8333, 0.3333, 0.072], ["C", 0.0, 0.6667, 0.072], ["C", 0.0, 0.1667, 0.072], ["Si", 0.1667, 0.5, 0.1155], ["Si", 0.3333, 0.8333, 0.1155], ["Si", 0.1667, 1.0, 0.1155], ["Si", 0.3333, 0.3333, 0.1155], ["Si", 0.5, 0.6667, 0.1155], ["Si", 0.5, 0.1667, 0.1155], ["Si", 0.6667, 0.5, 0.1155], ["Si", 0.8333, 0.8333, 0.1155], ["Si", 0.6667, 1.0, 0.1155], ["Si", 0.8333, 0.3333, 0.1155], ["Si", 0.0, 0.6667, 0.1155], ["Si", 0.0, 0.1667, 0.1155], ["C", 0.1667, 0.6667, 0.1299], ["C", 0.3333, 0.0, 0.1299], ["C", 0.1667, 0.1667, 0.1299], ["C", 0.3333, 0.5, 0.1299], ["C", 0.5, 0.8333, 0.1299], ["C", 0.5, 0.3333, 0.1299], ["C", 0.6667, 0.6667, 0.1299], ["C", 0.8333, 0.0, 0.1299], ["C", 0.6667, 0.1667, 0.1299], ["C", 0.8333, 0.5, 0.1299], ["C", 0.0, 0.8333, 0.1299], ["C", 0.0, 0.3333, 0.1299], ["Si", 0.1667, 0.6667, 0.1732], ["Si", 0.3333, 0.0, 0.1732], ["Si", 0.1667, 0.1667, 0.1732], ["Si", 0.3333, 0.5, 0.1732], ["Si", 0.5, 0.8333, 0.1732], ["Si", 0.5, 0.3333, 0.1732], ["Si", 0.6667, 0.6667, 0.1732], ["Si", 0.8333, 0.0, 0.1732], ["Si", 0.6667, 0.1667, 0.1732], ["Si", 0.8333, 0.5, 0.1732], ["Si", 0.0, 0.8333, 0.1732], ["Si", 0.0, 0.3333, 0.1732], ["C", 1.0, 0.5, 0.1875], ["C", 0.1667, 0.8333, 0.1875], ["C", 0.0, 0.0, 0.1875], ["C", 0.1667, 0.3333, 0.1875], ["C", 0.3333, 0.6667, 0.1875], ["C", 0.3333, 0.1667, 0.1875], ["C", 0.5, 0.5, 0.1875], ["C", 0.6667, 0.8333, 0.1875], ["C", 0.5, 1.0, 0.1875], ["C", 0.6667, 0.3333, 0.1875], ["C", 0.8333, 0.6667, 0.1875], ["C", 0.8333, 0.1667, 0.1875], ["Si", 1.0, 0.5, 0.2309], ["Si", 0.1667, 0.8333, 0.2309], ["Si", 0.0, 0.0, 0.2309], ["Si", 0.1667, 0.3333, 0.2309], ["Si", 0.3333, 0.6667, 0.2309], ["Si", 0.3333, 0.1667, 0.2309], ["Si", 0.5, 0.5, 0.2309], ["Si", 0.6667, 0.8333, 0.2309], ["Si", 0.5, 1.0, 0.2309], ["Si", 0.6667, 0.3333, 0.2309], ["Si", 0.8333, 0.6667, 0.2309], ["Si", 0.8333, 0.1667, 0.2309], ["C", 0.1667, 0.6667, 0.2454], ["C", 0.3333, 0.0, 0.2454], ["C", 0.1667, 0.1667, 0.2454], ["C", 0.3333, 0.5, 0.2454], ["C", 0.5, 0.8333, 0.2454], ["C", 0.5, 0.3333, 0.2454], ["C", 0.6667, 0.6667, 0.2454], ["C", 0.8333, 0.0, 0.2454], ["C", 0.6667, 0.1667, 0.2454], ["C", 0.8333, 0.5, 0.2454], ["C", 0.0, 0.8333, 0.2454], ["C", 0.0, 0.3333, 0.2454], ["H", 0.1667, 0.6667, 0.2699], ["H", 0.3333, 0.0, 0.2699], ["H", 0.1667, 0.1667, 0.2699], ["H", 0.3333, 0.5, 0.2699], ["H", 0.5, 0.8333, 0.2699], ["H", 0.5, 0.3333, 0.2699], ["H", 0.6667, 0.6667, 0.2699], ["H", 0.8333, 0.0, 0.2699], ["H", 0.6667, 0.1667, 0.2699], ["H", 0.8333, 0.5, 0.2699], ["H", 0.0, 0.8333, 0.2699], ["H", 0.0, 0.3333, 0.2699], ["O", 0.8623, 0.8289, 0.7908], ["Si", 0.7089, 0.5261, 0.6868], ["Lu", 0.0156, 0.0593, 0.8287], ["O", 0.9352, 0.6641, 0.8945], ["Lu", 0.3718, 0.3525, 0.698], ["Lu", 0.222, 0.0642, 0.7667], ["O", 0.8282, 0.6698, 0.9623], ["Lu", 0.4838, 0.9083, 0.7601], ["O", 0.1536, 0.8323, 0.9613], ["O", 0.1139, 0.5212, 0.8416], ["O", 0.6696, 0.3602, 0.9024], ["Lu", 0.7882, 0.9869, 0.6922], ["O", 0.3402, 0.3135, 0.9117], ["O", 0.8131, 0.1705, 0.9607], ["O", 0.8096, 0.8054, 0.9008], ["O", 0.8281, 0.1716, 0.6646], ["O", 0.2347, 0.7826, 0.7853], ["O", 0.1496, 0.2877, 0.8452], ["O", 0.8237, 0.8524, 0.7251], ["O", 0.6998, 0.3785, 0.6685], ["Lu", 0.8639, 0.331, 0.6986], ["O", 0.5176, 0.5026, 0.9649], ["O", 0.4683, 0.717, 0.7838], ["Si", 0.8657, 0.741, 0.8733], ["O", 0.0425, 0.4786, 0.732], ["O", 0.3448, 0.2791, 0.7473], ["O", 0.3613, 0.7009, 0.6657], ["Si", 0.506, 0.8411, 0.9511], ["O", 0.6034, 0.4732, 0.7179], ["Lu", 0.0016, 0.3279, 0.9359], ["O", 0.7381, 0.3144, 0.7353], ["O", 0.6954, 0.1465, 0.8838], ["Lu", 0.3246, 0.7154, 0.8221], ["O", 0.4428, 0.298, 0.8461], ["O", 0.6511, 0.3282, 0.9615], ["O", 0.929, 0.3913, 0.8971], ["O", 0.9301, 0.5966, 0.7792], ["O", 0.7834, 0.3674, 0.8466], ["Lu", 0.3669, 0.4265, 0.8684], ["Si", 0.4372, 0.8459, 0.6899], ["Si", 0.295, 0.1495, 0.922], ["O", 0.3263, 0.1579, 0.9598], ["O", 0.4241, 0.0689, 0.758], ["Si", 0.7721, 0.3229, 0.8815], ["O", 0.154, 0.8296, 0.6659], ["O", 0.649, 0.8256, 0.6626], ["O", 0.9866, 0.0049, 0.9636], ["O", 0.9785, 0.9955, 0.6664], ["O", 0.6444, 0.8332, 0.9642], ["O", 0.0839, 0.8788, 0.7395], ["Lu", 0.9966, 0.836, 0.6933], ["O", 0.2102, 0.4659, 0.7957], ["O", 0.5159, 0.8716, 0.9153], ["Lu", 0.6713, 0.5233, 0.9304], ["O", 0.8652, 0.6065, 0.7111], ["O", 0.4717, 0.6613, 0.8475], ["Lu", 0.5562, 0.2924, 0.7547], ["O", 0.8853, 0.1664, 0.7264], ["Lu", 0.7014, 0.1172, 0.8274], ["Lu", 0.7894, 0.665, 0.7528], ["O", 0.3407, 0.1833, 0.6675], ["Lu", 0.8857, 0.3716, 0.771], ["Si", 0.099, 0.3803, 0.8235], ["Lu", 0.6431, 0.428, 0.8253], ["Lu", 0.1997, 0.5343, 0.6958], ["O", 0.1971, 0.0118, 0.8157], ["Lu", 0.6193, 0.8016, 0.8833], ["O", 0.362, 0.6905, 0.9634], ["O", 0.4008, 0.0976, 0.9052], ["Lu", 0.3422, 0.0351, 0.8539], ["O", 0.9866, 0.8657, 0.852], ["O", 0.5295, 0.5859, 0.904], ["O", 0.2027, 0.7912, 0.8529], ["O", 0.208, 0.4985, 0.9048], ["O", 0.5694, 0.9045, 0.7147], ["O", 0.6722, 0.2858, 0.7945], ["O", 0.8158, 0.668, 0.6632], ["Lu", 0.6581, 0.7701, 0.8117], ["O", 0.4975, 0.9805, 0.9653], ["Lu", 0.1033, 0.6041, 0.885], ["Lu", 0.3816, 0.4906, 0.7672], ["O", 0.0063, 0.4926, 0.9614], ["Lu", 0.1148, 0.6991, 0.745], ["Lu", 0.0578, 0.7791, 0.8144], ["O", 0.6912, 0.9927, 0.785], ["Lu", 0.8742, 0.0194, 0.7596], ["O", 0.7332, 0.639, 0.8497], ["O", 0.7626, 0.9503, 0.8442], ["O", 0.3516, 0.5191, 0.7221], ["O", 0.5443, 0.506, 0.6659], ["O", 0.9366, 0.2669, 0.8108], ["O", 0.4753, 0.969, 0.8318], ["Lu", 0.3525, 0.4992, 0.9368], ["O", 0.0671, 0.124, 0.7828], ["O", 0.4838, 0.9813, 0.6664], ["O", 0.3025, 0.7754, 0.7153], ["O", 0.0147, 0.4974, 0.6659], ["Lu", 0.9994, 0.8582, 0.9348], ["O", 0.1403, 0.039, 0.9078], ["Lu", 0.595, 0.149, 0.9284], ["O", 0.1944, 0.3595, 0.6683], ["O", 0.5988, 0.5281, 0.784], ["O", 0.1732, 0.3392, 0.9636]]}, "structure_after_r2scan": {"lattice_angstrom": [[9.228, 5.328, 0.0], [-9.228, 5.328, 0.0], [0.0, 0.0, 43.616]], "sites_fractional": [["Si", 0.0093, 0.5027, 0.6277], ["Si", 0.1667, 0.8327, 0.629], ["Si", 0.9982, 0.9993, 0.6297], ["Si", 0.1733, 0.3338, 0.63], ["Si", 0.3422, 0.6735, 0.6268], ["Si", 0.3351, 0.1649, 0.6297], ["Si", 0.5088, 0.5021, 0.628], ["Si", 0.6666, 0.8335, 0.627], ["Si", 0.4958, 0.9961, 0.629], ["Si", 0.6704, 0.3383, 0.6274], ["Si", 0.8322, 0.6682, 0.6253], ["Si", 0.8355, 0.1677, 0.6288], ["C", 0.1725, 0.6693, 0.6137], ["C", 0.3334, 0.9995, 0.6143], ["C", 0.1677, 0.1657, 0.6153], ["C", 0.3392, 0.5025, 0.6153], ["C", 0.5029, 0.8372, 0.6125], ["C", 0.502, 0.3331, 0.6138], ["C", 0.6671, 0.6677, 0.6121], ["C", 0.8349, 0.002, 0.6139], ["C", 0.6661, 0.1671, 0.6159], ["C", 0.8391, 0.5022, 0.6136], ["C", 0.0006, 0.8347, 0.614], ["C", 0.0044, 0.3329, 0.6145], ["Si", 0.1678, 0.6674, 0.5705], ["Si", 0.3332, 0.9998, 0.571], ["Si", 0.1662, 0.1661, 0.5714], ["Si", 0.3344, 0.5003, 0.571], ["Si", 0.5001, 0.8342, 0.57], ["Si", 0.5001, 0.3329, 0.5706], ["Si", 0.6661, 0.6666, 0.5697], ["Si", 0.8341, 0.0007, 0.5708], ["Si", 0.6659, 0.1663, 0.5712], ["Si", 0.8345, 0.5002, 0.5703], ["Si", 0.0003, 0.8341, 0.5706], ["Si", 0.0011, 0.3327, 0.571], ["C", 0.1667, 0.5, 0.5563], ["C", 0.3333, 0.8333, 0.5563], ["C", 0.1667, 1.0, 0.5563], ["C", 0.3333, 0.3333, 0.5563], ["C", 0.5, 0.6667, 0.5563], ["C", 0.5, 0.1667, 0.5563], ["C", 0.6667, 0.5, 0.5563], ["C", 0.8333, 0.8333, 0.5563], ["C", 0.6667, 1.0, 0.5563], ["C", 0.8333, 0.3333, 0.5563], ["C", 0.0, 0.6667, 0.5563], ["C", 0.0, 0.1667, 0.5563], ["Si", 0.1667, 0.5, 0.5129], ["Si", 0.3333, 0.8333, 0.5129], ["Si", 0.1667, 1.0, 0.5129], ["Si", 0.3333, 0.3333, 0.5129], ["Si", 0.5, 0.6667, 0.5129], ["Si", 0.5, 0.1667, 0.5129], ["Si", 0.6667, 0.5, 0.5129], ["Si", 0.8333, 0.8333, 0.5129], ["Si", 0.6667, 1.0, 0.5129], ["Si", 0.8333, 0.3333, 0.5129], ["Si", 0.0, 0.6667, 0.5129], ["Si", 0.0, 0.1667, 0.5129], ["C", 0.1667, 0.6667, 0.4984], ["C", 0.3333, 0.0, 0.4984], ["C", 0.1667, 0.1667, 0.4984], ["C", 0.3333, 0.5, 0.4984], ["C", 0.5, 0.8333, 0.4984], ["C", 0.5, 0.3333, 0.4984], ["C", 0.6667, 0.6667, 0.4984], ["C", 0.8333, 0.0, 0.4984], ["C", 0.6667, 0.1667, 0.4984], ["C", 0.8333, 0.5, 0.4984], ["C", 0.0, 0.8333, 0.4984], ["C", 0.0, 0.3333, 0.4984], ["Si", 0.1667, 0.6667, 0.4551], ["Si", 0.3333, 0.0, 0.4551], ["Si", 0.1667, 0.1667, 0.4551], ["Si", 0.3333, 0.5, 0.4551], ["Si", 0.5, 0.8333, 0.4551], ["Si", 0.5, 0.3333, 0.4551], ["Si", 0.6667, 0.6667, 0.4551], ["Si", 0.8333, 0.0, 0.4551], ["Si", 0.6667, 0.1667, 0.4551], ["Si", 0.8333, 0.5, 0.4551], ["Si", 0.0, 0.8333, 0.4551], ["Si", 0.0, 0.3333, 0.4551], ["C", 1.0, 0.5, 0.4408], ["C", 0.1667, 0.8333, 0.4408], ["C", 0.0, 0.0, 0.4408], ["C", 0.1667, 0.3333, 0.4408], ["C", 0.3333, 0.6667, 0.4408], ["C", 0.3333, 0.1667, 0.4408], ["C", 0.5, 0.5, 0.4408], ["C", 0.6667, 0.8333, 0.4408], ["C", 0.5, 1.0, 0.4408], ["C", 0.6667, 0.3333, 0.4408], ["C", 0.8333, 0.6667, 0.4408], ["C", 0.8333, 0.1667, 0.4408], ["Si", 1.0, 0.5, 0.3974], ["Si", 0.1667, 0.8333, 0.3974], ["Si", 0.0, 0.0, 0.3974], ["Si", 0.1667, 0.3333, 0.3974], ["Si", 0.3333, 0.6667, 0.3974], ["Si", 0.3333, 0.1667, 0.3974], ["Si", 0.5, 0.5, 0.3974], ["Si", 0.6667, 0.8333, 0.3974], ["Si", 0.5, 1.0, 0.3974], ["Si", 0.6667, 0.3333, 0.3974], ["Si", 0.8333, 0.6667, 0.3974], ["Si", 0.8333, 0.1667, 0.3974], ["C", 0.1667, 0.6667, 0.3829], ["C", 0.3333, 0.0, 0.3829], ["C", 0.1667, 0.1667, 0.3829], ["C", 0.3333, 0.5, 0.3829], ["C", 0.5, 0.8333, 0.3829], ["C", 0.5, 0.3333, 0.3829], ["C", 0.6667, 0.6667, 0.3829], ["C", 0.8333, 0.0, 0.3829], ["C", 0.6667, 0.1667, 0.3829], ["C", 0.8333, 0.5, 0.3829], ["C", 0.0, 0.8333, 0.3829], ["C", 0.0, 0.3333, 0.3829], ["H", 0.1667, 0.6667, 0.3584], ["H", 0.3333, 0.0, 0.3584], ["H", 0.1667, 0.1667, 0.3584], ["H", 0.3333, 0.5, 0.3584], ["H", 0.5, 0.8333, 0.3584], ["H", 0.5, 0.3333, 0.3584], ["H", 0.6667, 0.6667, 0.3584], ["H", 0.8333, 0.0, 0.3584], ["H", 0.6667, 0.1667, 0.3584], ["H", 0.8333, 0.5, 0.3584], ["H", 0.0, 0.8333, 0.3584], ["H", 0.0, 0.3333, 0.3584], ["Si", 0.9966, 0.4988, 0.9992], ["Si", 0.162, 0.8312, 0.9982], ["Si", 0.9953, 0.9985, 0.9993], ["Si", 0.1656, 0.3301, 0.0011], ["Si", 0.3324, 0.6664, 0.0012], ["Si", 0.3281, 0.1627, 0.9973], ["Si", 0.5002, 0.4983, 0.0011], ["Si", 0.6651, 0.8318, 0.0018], ["Si", 0.4956, 0.9976, 0.0032], ["Si", 0.6625, 0.3322, 0.9995], ["Si", 0.8327, 0.6672, 0.0004], ["Si", 0.824, 0.1614, 0.9994], ["C", 0.1651, 0.6655, 0.0135], ["C", 0.3292, 0.9986, 0.0136], ["C", 0.1651, 0.1638, 0.0139], ["C", 0.3325, 0.4997, 0.0144], ["C", 0.4975, 0.8316, 0.016], ["C", 0.4951, 0.3288, 0.0138], ["C", 0.6656, 0.6659, 0.0149], ["C", 0.8298, 0.9992, 0.0145], ["C", 0.6621, 0.166, 0.0147], ["C", 0.8301, 0.4984, 0.014], ["C", 0.9981, 0.8329, 0.0145], ["C", 0.9958, 0.3294, 0.0136], ["Si", 0.1662, 0.6665, 0.0572], ["Si", 0.3319, 0.0001, 0.0573], ["Si", 0.1667, 0.1657, 0.0573], ["Si", 0.3331, 0.5001, 0.0579], ["Si", 0.4994, 0.8328, 0.0586], ["Si", 0.4986, 0.3317, 0.0573], ["Si", 0.667, 0.6667, 0.058], ["Si", 0.8331, 0.0001, 0.0576], ["Si", 0.6662, 0.1671, 0.0579], ["Si", 0.8327, 0.4997, 0.0574], ["Si", 0.9998, 0.8332, 0.0574], ["Si", 0.9989, 0.3322, 0.0572], ["C", 0.1667, 0.5, 0.072], ["C", 0.3333, 0.8333, 0.072], ["C", 0.1667, 1.0, 0.072], ["C", 0.3333, 0.3333, 0.072], ["C", 0.5, 0.6667, 0.072], ["C", 0.5, 0.1667, 0.072], ["C", 0.6667, 0.5, 0.072], ["C", 0.8333, 0.8333, 0.072], ["C", 0.6667, 1.0, 0.072], ["C", 0.8333, 0.3333, 0.072], ["C", 0.0, 0.6667, 0.072], ["C", 0.0, 0.1667, 0.072], ["Si", 0.1667, 0.5, 0.1155], ["Si", 0.3333, 0.8333, 0.1155], ["Si", 0.1667, 1.0, 0.1155], ["Si", 0.3333, 0.3333, 0.1155], ["Si", 0.5, 0.6667, 0.1155], ["Si", 0.5, 0.1667, 0.1155], ["Si", 0.6667, 0.5, 0.1155], ["Si", 0.8333, 0.8333, 0.1155], ["Si", 0.6667, 1.0, 0.1155], ["Si", 0.8333, 0.3333, 0.1155], ["Si", 0.0, 0.6667, 0.1155], ["Si", 0.0, 0.1667, 0.1155], ["C", 0.1667, 0.6667, 0.1299], ["C", 0.3333, 0.0, 0.1299], ["C", 0.1667, 0.1667, 0.1299], ["C", 0.3333, 0.5, 0.1299], ["C", 0.5, 0.8333, 0.1299], ["C", 0.5, 0.3333, 0.1299], ["C", 0.6667, 0.6667, 0.1299], ["C", 0.8333, 0.0, 0.1299], ["C", 0.6667, 0.1667, 0.1299], ["C", 0.8333, 0.5, 0.1299], ["C", 0.0, 0.8333, 0.1299], ["C", 0.0, 0.3333, 0.1299], ["Si", 0.1667, 0.6667, 0.1732], ["Si", 0.3333, 0.0, 0.1732], ["Si", 0.1667, 0.1667, 0.1732], ["Si", 0.3333, 0.5, 0.1732], ["Si", 0.5, 0.8333, 0.1732], ["Si", 0.5, 0.3333, 0.1732], ["Si", 0.6667, 0.6667, 0.1732], ["Si", 0.8333, 0.0, 0.1732], ["Si", 0.6667, 0.1667, 0.1732], ["Si", 0.8333, 0.5, 0.1732], ["Si", 0.0, 0.8333, 0.1732], ["Si", 0.0, 0.3333, 0.1732], ["C", 1.0, 0.5, 0.1875], ["C", 0.1667, 0.8333, 0.1875], ["C", 0.0, 0.0, 0.1875], ["C", 0.1667, 0.3333, 0.1875], ["C", 0.3333, 0.6667, 0.1875], ["C", 0.3333, 0.1667, 0.1875], ["C", 0.5, 0.5, 0.1875], ["C", 0.6667, 0.8333, 0.1875], ["C", 0.5, 1.0, 0.1875], ["C", 0.6667, 0.3333, 0.1875], ["C", 0.8333, 0.6667, 0.1875], ["C", 0.8333, 0.1667, 0.1875], ["Si", 1.0, 0.5, 0.2309], ["Si", 0.1667, 0.8333, 0.2309], ["Si", 0.0, 0.0, 0.2309], ["Si", 0.1667, 0.3333, 0.2309], ["Si", 0.3333, 0.6667, 0.2309], ["Si", 0.3333, 0.1667, 0.2309], ["Si", 0.5, 0.5, 0.2309], ["Si", 0.6667, 0.8333, 0.2309], ["Si", 0.5, 1.0, 0.2309], ["Si", 0.6667, 0.3333, 0.2309], ["Si", 0.8333, 0.6667, 0.2309], ["Si", 0.8333, 0.1667, 0.2309], ["C", 0.1667, 0.6667, 0.2454], ["C", 0.3333, 0.0, 0.2454], ["C", 0.1667, 0.1667, 0.2454], ["C", 0.3333, 0.5, 0.2454], ["C", 0.5, 0.8333, 0.2454], ["C", 0.5, 0.3333, 0.2454], ["C", 0.6667, 0.6667, 0.2454], ["C", 0.8333, 0.0, 0.2454], ["C", 0.6667, 0.1667, 0.2454], ["C", 0.8333, 0.5, 0.2454], ["C", 0.0, 0.8333, 0.2454], ["C", 0.0, 0.3333, 0.2454], ["H", 0.1667, 0.6667, 0.2699], ["H", 0.3333, 0.0, 0.2699], ["H", 0.1667, 0.1667, 0.2699], ["H", 0.3333, 0.5, 0.2699], ["H", 0.5, 0.8333, 0.2699], ["H", 0.5, 0.3333, 0.2699], ["H", 0.6667, 0.6667, 0.2699], ["H", 0.8333, 0.0, 0.2699], ["H", 0.6667, 0.1667, 0.2699], ["H", 0.8333, 0.5, 0.2699], ["H", 0.0, 0.8333, 0.2699], ["H", 0.0, 0.3333, 0.2699], ["O", 0.8258, 0.7602, 0.7887], ["Si", 0.6956, 0.5145, 0.6846], ["Lu", 0.0512, 0.0491, 0.8355], ["O", 0.9199, 0.6398, 0.8967], ["Lu", 0.3678, 0.3252, 0.6986], ["Lu", 0.2321, 0.0256, 0.7695], ["O", 0.8295, 0.6689, 0.9628], ["Lu", 0.4722, 0.8567, 0.7608], ["O", 0.1553, 0.8318, 0.9615], ["O", 0.1329, 0.4811, 0.84], ["O", 0.6492, 0.36, 0.8983], ["Lu", 0.7923, 0.981, 0.6952], ["O", 0.3414, 0.2985, 0.9079], ["O", 0.803, 0.1601, 0.9618], ["O", 0.806, 0.7909, 0.8999], ["O", 0.833, 0.1709, 0.6667], ["O", 0.235, 0.7505, 0.7858], ["O", 0.2222, 0.2896, 0.8379], ["O", 0.8165, 0.8172, 0.7233], ["O", 0.6905, 0.3703, 0.6661], ["Lu", 0.8537, 0.3504, 0.6945], ["O", 0.507, 0.4985, 0.9639], ["O", 0.4465, 0.6579, 0.7853], ["Si", 0.8492, 0.7097, 0.8736], ["O", 0.0335, 0.4506, 0.7283], ["O", 0.3434, 0.2322, 0.7463], ["O", 0.3622, 0.6916, 0.6655], ["Si", 0.507, 0.84, 0.9505], ["O", 0.5968, 0.4464, 0.7163], ["Lu", 0.9962, 0.3279, 0.9395], ["O", 0.7356, 0.2679, 0.7335], ["O", 0.6462, 0.1488, 0.867], ["Lu", 0.3246, 0.6882, 0.8258], ["O", 0.4994, 0.2766, 0.8398], ["O", 0.6534, 0.3281, 0.9615], ["O", 0.8566, 0.3066, 0.9028], ["O", 0.9195, 0.5669, 0.7801], ["O", 0.8512, 0.429, 0.852], ["Lu", 0.443, 0.415, 0.8652], ["Si", 0.4341, 0.8349, 0.69], ["Si", 0.3011, 0.1376, 0.921], ["O", 0.3248, 0.1554, 0.959], ["O", 0.4358, 0.0329, 0.7633], ["Si", 0.7479, 0.3158, 0.8779], ["O", 0.1545, 0.8235, 0.6657], ["O", 0.6541, 0.8288, 0.6633], ["O", 0.9868, 0.9967, 0.9627], ["O", 0.9783, 0.9838, 0.6675], ["O", 0.6449, 0.8323, 0.9639], ["O", 0.0845, 0.8507, 0.7405], ["Lu", 0.9937, 0.8168, 0.694], ["O", 0.144, 0.3821, 0.7862], ["O", 0.5306, 0.8796, 0.9148], ["Lu", 0.673, 0.5179, 0.9323], ["O", 0.8572, 0.5726, 0.7081], ["O", 0.4688, 0.6281, 0.8484], ["Lu", 0.5648, 0.2531, 0.7564], ["O", 0.896, 0.128, 0.7351], ["Lu", 0.7053, 0.0703, 0.8252], ["Lu", 0.7715, 0.6144, 0.7514], ["O", 0.3418, 0.1694, 0.6665], ["Lu", 0.9062, 0.2931, 0.7641], ["Si", 0.1119, 0.3395, 0.8227], ["Lu", 0.7014, 0.4225, 0.8177], ["Lu", 0.2043, 0.5181, 0.6954], ["O", 0.2197, 0.9881, 0.8207], ["Lu", 0.6128, 0.7836, 0.8838], ["O", 0.3634, 0.6863, 0.9618], ["O", 0.4148, 0.0904, 0.9069], ["Lu", 0.3965, 0.0408, 0.8549], ["O", 0.967, 0.8249, 0.85], ["O", 0.5319, 0.5737, 0.9044], ["O", 0.1842, 0.7395, 0.8536], ["O", 0.1675, 0.4785, 0.9087], ["O", 0.5669, 0.8904, 0.7146], ["O", 0.714, 0.2509, 0.7948], ["O", 0.81, 0.6611, 0.6631], ["Lu", 0.6466, 0.735, 0.8132], ["O", 0.4985, 0.98, 0.9646], ["Lu", 0.0578, 0.5484, 0.8801], ["Lu", 0.3579, 0.4335, 0.7691], ["O", 0.9937, 0.493, 0.9623], ["Lu", 0.1009, 0.6617, 0.7478], ["Lu", 0.0658, 0.7546, 0.8166], ["O", 0.6831, 0.9359, 0.7843], ["Lu", 0.8753, 0.9555, 0.7631], ["O", 0.7107, 0.5996, 0.8512], ["O", 0.7497, 0.9093, 0.8455], ["O", 0.3325, 0.4767, 0.7249], ["O", 0.5373, 0.4981, 0.666], ["O", 0.9491, 0.198, 0.8245], ["O", 0.476, 0.9169, 0.8322], ["Lu", 0.3406, 0.4807, 0.9325], ["O", 0.0647, 0.0625, 0.788], ["O", 0.4772, 0.9713, 0.6669], ["O", 0.3003, 0.7529, 0.7161], ["O", 0.0266, 0.5009, 0.6649], ["Lu", 0.0011, 0.8484, 0.9341], ["O", 0.1481, 0.0245, 0.9055], ["Lu", 0.6227, 0.1588, 0.9302], ["O", 0.1979, 0.3474, 0.6676], ["O", 0.5868, 0.4613, 0.7804], ["O", 0.1748, 0.3352, 0.9636]]}, "definitions": "The barrier for holes is the channel's valence edge less the insulator's, and that for electrons is the insulator's conduction edge less the channel's. By our own rule, the glass's valence edge passes over one filled level for every 20 anions, which in oxides usually puts it 0.2 to 0.7 eV under the highest, and with nitrogen can put it further. Its conduction edge passes over up to as many empty levels that are spread over fewer than ten atoms.", "run_times": ["r²SCAN and HSE06 on the channel's crystal (8 atoms): 8 s on 16 vCPUs (Intel Xeon).", "melt, quench and vibrations of the glass with PET-MAD, 6 runs (104 atoms): 1,004 to 2,505 s each on 4 vCPUs (AMD EPYC, Intel Xeon).", "r²SCAN relaxation of the glass in the DFT code, 6 runs (104 atoms): 158 to 762 s each on 16 vCPUs (AMD EPYC, Intel Xeon).", "levels of the glass in the DFT code, once with HSE06 and twice with dielectric-dependent PBE0, 6 runs (104 atoms): 435 to 1,070 s each on 16 vCPUs (AMD EPYC, Intel Xeon).", "melt and quench of the insulator on the channel with PET-MAD, 10 runs (271 atoms): 732 to 2,249 s each on 16 vCPUs (AMD EPYC, Intel Xeon).", "r²SCAN relaxation of the stack in the DFT code, 10 runs (367 atoms): 193 to 466 s each on 16 vCPUs (AMD EPYC, Intel Xeon)."]}